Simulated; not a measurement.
{"formula": "Ni2PdPt", "space_group": "Cmmm", "property": "relaxed structure and formation energy", "method": {"name": "r²SCAN", "program": "dft", "known_error": "On magnetic metals in our tests, it missed measured formation enthalpies by 0.08 eV per atom and volumes by 2% on average. Its competing phases and elements may have used any of our builds. Put on one zero, their energies agreed within 0.13 meV per atom in nine of ten, but about one magnetic run in fifty ended in another state."}, "notes": ["A learned potential took the relaxation's first steps, and DFT finished it. No distortion of lower symmetry was looked for, except any that an order of spins or orbitals brings, so the crystal may be unstable against one.", "The values with spin–orbit coupling rest on a further run, with no atom moved and the spins started along c. All the others leave it out.", "The hull is built from a list of measured and predicted phases of these elements, in the same method. Most of those were relaxed by a learned potential and then loosely by DFT, which in a few left the potential's cell as it was.", "In our tests the cohesive energies of 22 transition metals missed by 0.4 eV per atom on average, and a compound carries its elements' errors in proportion.", "The states at the Fermi level are averaged over about 0.1 eV.", "The formation energy is relative to ferromagnetic fcc Ni, fcc Pd (ferromagnetic in r²SCAN, unlike the real metal; the moments lower that metal by about 10 meV per Pd atom) and fcc Pt.", "r²SCAN can give a metal moments that are too large, or that the real one lacks, and can choose the wrong order."], "values": {"formation_energy_eV_per_atom": -0.063, "energy_above_hull_meV_per_atom": 18, "cohesive_energy_eV_per_atom": 4.83, "band_gap_eV": 0.0, "states_at_fermi_level_per_eV_per_atom": 0.91, "unenhanced_sommerfeld_coefficient_mJ_per_K2_per_mol_of_atoms": 2.13, "density_g_per_cm3": 13.32, "volume_Å3_per_atom": 13.06, "magnetic_order": "ferromagnetic", "kind_of_order_is_decided_in_this_method": true, "net_moment_μB_per_formula_unit": 2.46, "formation_energy_with_spin_orbit_eV_per_atom": -0.058, "band_gap_with_spin_orbit_eV": 0.0, "states_at_fermi_level_with_spin_orbit_per_eV_per_atom": 0.94, "dimensions_of_bonding": 3, "is_polar": false, "nearest_neighbours_Å": {"Ni–Pd": 2.62, "Ni–Pt": 2.62}, "neighbours": {"Ni": "4 Pd at 2.62 Å, 4 Pt at 2.62 Å and 4 Ni at 2.70 Å [cuboctahedron]", "Pd": "8 Ni at 2.62 Å, 2 Pd at 2.70 Å and 2 Pt at 2.70 Å [cuboctahedron]", "Pt": "8 Ni at 2.62 Å, 2 Pt at 2.70 Å and 2 Pd at 2.70 Å [cuboctahedron]"}, "lowest_mixture_of_other_formulas": [{"formula": "NiPd3", "space_group": "P4/mmm", "share_of_atoms": 0.333, "formation_energy_eV_per_atom": -0.023, "structure_is_by_analogy": true}, {"formula": "Ni3Pt", "space_group": "Pm-3m", "share_of_atoms": 0.333, "formation_energy_eV_per_atom": -0.09, "structure_is_from": "the Materials Project"}, {"formula": "NiPt", "space_group": "P4/mmm", "share_of_atoms": 0.333, "formation_energy_eV_per_atom": -0.132, "structure_is_from": "the Materials Project"}], "energy_above_that_mixture_meV_per_atom": 18}, "structure": {"cell": {"a": 5.409, "b": 7.162, "c": 2.696}, "sites": [["Ni", "4e", 0.25, 0.25, 0], ["Pd", "2c", 0.5, 0, 0.5], ["Pt", "2d", 0, 0, 0.5]], "relaxed_in": "r²SCAN", "before_relaxation": {"source": "a calculated one from the Alexandria database", "space_group": "Cmmm", "cell": {"a": 5.452, "b": 7.235, "c": 2.712}, "sites": [["Ni", "4e", 0.25, 0.25, 0], ["Pd", "2c", 0.5, 0, 0.5], ["Pt", "2d", 0, 0, 0.5]]}}, "notes_on_the_results": {"notes": ["Another structure of this formula, one built by analogy with a form of Mn₂PdPt, in space group Fm-3m, lies 60 meV per atom above the crystal."]}, "run_times": {"relaxation_and_ground_state": ["The learned potential PET-OMat, first guess at the structure, which DFT may not use (4 atoms): 10 s on 4 vCPUs (AMD EPYC).", "r²SCAN single point, 11 runs: from 7 s (4 atoms, 225 k-points, spin-polarised) to 68 s (8 atoms, 432 k-points, spin-polarised, light settings) on 4 vCPUs (Intel Xeon), summing to 4.2 min.", "r²SCAN single point, 5 runs (8 atoms, spin-polarised): from 22 s (432 k-points, light settings) to 36 s (480 k-points, light settings) on 16 vCPUs (Intel Xeon), summing to 2.5 min.", "r²SCAN relaxation, 6 runs (spin-polarised): from 8 s (4 atoms, 686 k-points, 5 steps) to 93 s (8 atoms, 1,944 k-points, 4 steps) on 16 vCPUs (Intel Xeon), summing to 4.1 min.", "r²SCAN single point with band energies (4 atoms, 3,888 k-points, bands at 611 k-points, spin-polarised): 43 s on 16 vCPUs (Intel Xeon).", "r²SCAN single point with density of states (4 atoms, 2,662 k-points, spin-polarised): 44 s on 16 vCPUs (Intel Xeon).", "r²SCAN+SOC single point with density of states (4 atoms, 2,662 k-points): 1.7 min on 16 vCPUs (Intel Xeon).", "Together these used 2.9 vCPU-hours."]}}